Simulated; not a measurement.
{"formula": "Pd5Ge", "space_group": "Cmmm", "property": "relaxed structure and formation energy", "method": {"name": "r²SCAN", "program": "dft", "known_error": "On alloys and other crystals with few anions or none in our tests, it missed measured formation enthalpies by 0.05 eV per atom and volumes by 1.5% on average. Its competing phases and elements may have used any of our builds. Put on one zero, their energies agreed within 0.13 meV per atom in nine of ten, but about one magnetic run in fifty ended in another state."}, "notes": ["A learned potential took the relaxation's first steps, and DFT finished it. No distortion of lower symmetry was looked for, except any that an order of spins or orbitals brings, so the crystal may be unstable against one.", "The hull is built from a list of measured and predicted phases of these elements, in the same method. Most of those were relaxed by a learned potential and then loosely by DFT, which in a few left the potential's cell as it was.", "In our tests the cohesive energies of 22 transition metals missed by 0.4 eV per atom on average, and a compound carries its elements' errors in proportion.", "The states at the Fermi level are averaged over about 0.1 eV.", "A label such as Pd1 counts that element's sites, in the structure's order.", "The formation energy is relative to fcc Pd (ferromagnetic in r²SCAN, unlike the real metal; the moments lower that metal by about 10 meV per Pd atom) and diamond Ge."], "structure": {"cell": {"a": 4.055, "b": 10.764, "c": 4.074}, "sites": [["Pd", "2a", 0, 0, 0], ["Pd", "4i", 0, 0.3387, 0], ["Pd", "4j", 0, 0.1605, 0.5], ["Ge", "2c", 0.5, 0, 0.5]], "relaxed_in": "r²SCAN", "before_relaxation": {"source": "a calculated one from the Alexandria database", "space_group": "Cmmm", "cell": {"a": 4.098, "b": 10.93, "c": 4.086}, "sites": [["Pd", "2a", 0, 0, 0], ["Pd", "4i", 0, 0.3386, 0], ["Pd", "4j", 0, 0.1611, 0.5], ["Ge", "2c", 0.5, 0, 0.5]]}}, "values": {"formation_energy_eV_per_atom": -0.244, "energy_above_hull_meV_per_atom": 66, "cohesive_energy_eV_per_atom": 4.31, "band_gap_eV": 0.0, "states_at_fermi_level_per_eV_per_atom": 0.53, "unenhanced_sommerfeld_coefficient_mJ_per_K2_per_mol_of_atoms": 1.25, "density_g_per_cm3": 11.29, "volume_Å3_per_atom": 14.82, "magnetic_order": "none", "dimensions_of_bonding": 3, "is_polar": false, "nearest_neighbours_Å": {"Pd–Ge": 2.66, "Pd–Pd": 2.67}, "neighbours": {"Pd1": "8 Pd at 2.67 Å and 4 Ge at 2.87 Å [cuboctahedron]", "Pd2": "10 Pd at 2.67 to 2.87 Å and 2 Ge at 2.68 Å [cuboctahedron]", "Pd3": "2 Ge at 2.66 Å and 10 Pd (2 at 2.67, 4 at 2.80 and 4 at 2.87 Å) [cuboctahedron]", "Ge": "12 Pd (4 at 2.66, 4 at 2.68 and 4 at 2.87 Å) [cuboctahedron]"}, "lowest_mixture_of_other_formulas": [{"formula": "Pd9Ge2", "space_group": "Pnma", "share_of_atoms": 0.917, "formation_energy_eV_per_atom": -0.323, "structure_is_by_analogy": true}, {"formula": "Pd", "share_of_atoms": 0.083}], "energy_above_that_mixture_meV_per_atom": 52}, "notes_on_the_results": {"notes": ["The crystal lies 66 meV per atom above another structure of this formula, one from the Materials Project in space group C2/m. That structure has a formation energy of −0.310 eV per atom and 14.9 Å³ per atom, and is listed with 12 atoms in its primitive cell. On its own mesh of k-points, that structure's gap is zero in r²SCAN.", "No lower state came from starting with parallel spins."]}, "run_times": {"relaxation_and_ground_state": ["The learned potential PET-MAD, first guess at the structure, which DFT may not use (6 atoms): 13 s on 4 vCPUs (AMD EPYC).", "r²SCAN single point, 5 runs (6 atoms): from 10 s (120 k-points, spin-polarised) to 21 s (972 k-points) on 4 vCPUs (AMD EPYC), summing to 70 s.", "r²SCAN relaxation (6 atoms, 480 k-points, 8 steps): 25 s on 4 vCPUs (AMD EPYC).", "r²SCAN relaxation (6 atoms, 972 k-points, 6 steps): 13 s on 16 vCPUs (AMD EPYC).", "r²SCAN single point with band energies (6 atoms, 480 k-points, bands at 375 k-points): 9 s on 16 vCPUs (AMD EPYC).", "Together these used 13 vCPU-minutes."]}}